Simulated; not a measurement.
{"formula": "Bi2O3", "space_group": "P2_1/c", "property": "sound speeds, the Debye temperature, and rough estimates of the thermal conductivity", "method": {"name": "Christoffel's equation for sound, starting from the crystal as relaxed in r²SCAN", "program": "VASP 6.6.1", "run_in": "r²SCAN", "by_quantity": ["Debye temperature, longitudinal speed of sound, transverse speed of sound: r²SCAN, from the elastic constants"], "in_general": "The elastic constants, from strained cells in the ground state's own method, give the speeds and the Debye temperature. Cahill's model gives the conductivity of a glass, and Slack's formula a rough one for the crystal, with no scattering calculated and the anharmonicity guessed from Poisson's ratio. In our test on 51 measured crystals, with r²SCAN's elastic constants, Slack's was typically off by a factor of 2.6, either way. The ground state's own program gives the stresses. Our own scripts fit the elastic constants to them, and apply the published formulas."}, "structure": {"cell": {"a": 5.877, "b": 8.211, "c": 7.512, "beta": 112.89}, "sites": [["Bi", "4e", 0.024, 0.1828, 0.3629], ["Bi", "4e", 0.4592, 0.5421, 0.723], ["O", "4e", 0.2316, 0.5291, 0.9905], ["O", "4e", 0.2653, 0.5483, 0.3734], ["O", "4e", 0.2771, 0.1972, 0.2084]], "relaxed_in": "r²SCAN", "starting_structure": "a measured one from the Crystallography Open Database"}, "values": {"longitudinal_sound_speed_of_a_polycrystal_in_km/s": 3.22, "shear_sound_speed_of_a_polycrystal_in_km/s": 1.82, "Debye_mean_of_the_sound_speeds_in_km/s": 1.98, "highest_sound_speed_in_any_direction_in_km/s": 3.99, "lowest_sound_speed_in_any_direction_in_km/s": 1.33, "acoustic_impedance_of_a_polycrystal_in_MRayl": 29.8, "Debye_temperature_from_the_elastic_constants_in_K": 230, "least_lattice_thermal_conductivity_at_300_K_by_Cahill's_model_in_W/(m_K)": 0.56, "lattice_thermal_conductivity_at_300_K_by_Slack's_formula_in_W/(m_K)": 1.7}, "notes_on_the_results": {"notes": ["Sound, from the elastic constants by VASP's r²SCAN: in a polycrystal 3.22 km/s lengthwise and 1.82 in shear, from a bulk modulus of 55.4 GPa, a shear modulus of 30.6 GPa and a density of 9.27 g/cm³. Its acoustic impedance is 29.8 MRayl.", "The three waves' speeds in km/s are 3.45, 2.21 and 1.91 along a; 2.59, 2.26 and 1.54 along b; 3.54, 1.92 and 1.55 along c. Over all directions they range from 1.33 to 3.99.", "Debye temperature: 230 K, from a mean speed of 1.98 km/s, which is over the single crystal's directions and weights the slowest waves most.", "Cahill's model gives 0.56 W/(m K) at 300 K for the conductivity that its lattice would have as a glass, which is roughly the least that it could have.", "Slack's formula gives 1.7 W/(m K) at 300 K, for 20 atoms in the primitive cell and a Grüneisen parameter of 1.58, which is only guessed from Poisson's ratio, 0.27. No scattering of phonons was calculated."]}, "run_times": {"this_calculation": ["The learned potential PET-OMat, finite-difference Hessian to precondition DFT's relaxation, 9 runs (20 atoms): 10 to 12 s each on 4 vCPUs (Intel Xeon), summing to 97 s.", "VASP, r²SCAN relaxation in a fixed cell for the elastic constants, 9 runs (20 atoms, 60 k-points): from 8.8 min (2 steps) to 26 min (5 steps) on 16 vCPUs, summing to 2.7 h.", "Together these used 44 vCPU-hours."]}}